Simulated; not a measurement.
{"formula": "NiIr2", "space_group": "C2/m", "property": "Bader charges", "method": {"name": "r²SCAN, with Bader's analysis of the density", "program": "our DFT code", "known_error": "In our tests on over 100 crystals, our DFT code's and VASP's mean charges of an element differed by 0.01 e in the median, and by about 0.3 e at most, in perchlorates, where our DFT code's match a calculation with all the electrons."}, "notes": ["Sites are numbered by element in the order of the structure's list, and are given only where an element's atoms differ by 0.05 e or more.", "A Bader charge is not an oxidation state: in a salt it's usually smaller, and in an alloy it also counts how the atoms share the space.", "Our own script averages the atoms' charges, and gives any maximum of the density on a bond between two like atoms of a non-metal or metalloid to those atoms.", "Electrons between the atoms, as in an electride, count as an atom's unless the density has a maximum there.", "The values leave out spin–orbit coupling.", "The remaining notes are on the crystal's structure and ground state.", "r²SCAN can give a metal moments that are too large, or that the real one lacks, and can choose the wrong order."], "caution": "The crystal's structure or ground state is in some doubt; see the notes after the results.", "structure": {"cell": {"a": 9.675, "b": 2.704, "c": 6.29, "beta": 105.87}, "sites": [["Ni", "4i", 0.1924, 0, 0.1366], ["Ir", "4i", 0.1404, 0, 0.5332], ["Ir", "4i", 0.4715, 0, 0.1888]], "relaxed_in": "r²SCAN", "starting_structure": "a calculated one from the Alexandria database"}, "values": {"mean_charges_e": {"Ni": 0.3, "Ir": -0.15}, "charges_of_unlike_sites_e": {"Ir1": -0.12, "Ir2": -0.18}, "mean_basin_volumes_Å3": {"Ni": 10.0, "Ir": 14.8}}, "ground_state": {"method": "r²SCAN", "program": "our DFT code", "energy_above_hull_meV_per_atom": 78, "magnetic_order": "antiferromagnetic", "kind_of_order_is_decided_in_this_method": false}, "notes_on_the_results": {"notes": ["The remaining notes are on the crystal's structure and ground state.", "Another structure of this formula, one from Alexandria in space group Immm, lies 71 meV per atom below the crystal.", "The magnetic order is undecided, since the lowest states are too close to rank with confidence."]}, "run_times": {"this_property": ["Our DFT code, r²SCAN single point with Bader charges (12 atoms, 576 k-points, spin-polarised): 59 s on 16 vCPUs (AMD EPYC)."]}}